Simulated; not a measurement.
{"formula": "SrCaP2", "space_group": "P-62m", "property": "infrared spectrum", "method": {"name": "r²SCAN+rVV10, from the harmonic vibrations at Γ and the Born charges, with the response to a field in r²SCAN", "program": "dft", "known_error": "In our tests of r²SCAN on 200 measured infrared and Raman lines of 41 crystals, half of the frequencies were within 1.6% and nine in ten within 7%, soft ones worst, but no intensity was compared with a measurement."}, "notes": ["By symmetry, the optical modes are 4A1′ + 5E″, seen in Raman spectra alone; 3A2″, seen in infrared spectra alone; 6E′, seen in both Raman and infrared spectra; and A1″ + 3A2′, seen in neither.", "Only a few kinds of bond are examined in naming a mode's motion, so it may also stretch others.", "The lines are at their harmonic, transverse frequencies. Stability away from Γ wasn't calculated. Intensities are areas, averaged over directions and for a mole of the formula as it's written. A relative one has the largest as 100, and is null where symmetry forbids the line. Brackets give the direction of the field that is absorbed. Only the main shares of the kinetic energy are given."], "caution": "Some of these results are doubtful; see the notes after them.", "structure": {"cell": {"a": 7.794, "c": 5.924}, "sites": [["Sr", "3f", 0.3618, 0, 0], ["Ca", "3g", 0.6927, 0, 0.5], ["P", "2e", 0, 0, 0.194], ["P", "4h", "1/3", "2/3", 0.3093]], "relaxed_in": "r²SCAN+rVV10", "starting_structure": "a calculated one, made by putting other elements into a structure from the Materials Project or the Crystallography Open Database and relaxing it with the learned potential PET-OMat"}, "values": {"infrared_active_lines": 9, "strongest_line_cm-1": 240, "its_intensity_km_per_mol": 381, "total_intensity_km_per_mol": 1286, "highest_polar_longitudinal_frequency_cm-1": 307, "lines": [{"frequency_cm-1": 115, "symmetry": "E″", "relative_intensity": null, "raman_active": true, "kinetic_energy": "Sr 95%"}, {"frequency_cm-1": 124, "symmetry": "E′ (⊥ c)", "relative_intensity": 0, "raman_active": true, "kinetic_energy": "Sr 91%"}, {"frequency_cm-1": 124, "symmetry": "A1′", "relative_intensity": null, "raman_active": true, "kinetic_energy": "Sr 87%"}, {"frequency_cm-1": 126, "symmetry": "A2′", "relative_intensity": null, "raman_active": false, "kinetic_energy": "Sr 86%"}, {"frequency_cm-1": 147, "symmetry": "A2″ (∥ c)", "relative_intensity": 3, "raman_active": false, "kinetic_energy": "P 93%", "motion": "shifts P₂ groups"}, {"frequency_cm-1": 152, "symmetry": "E′ (⊥ c)", "relative_intensity": 5, "raman_active": true, "kinetic_energy": "Sr 45%, Ca 43%"}, {"frequency_cm-1": 158, "symmetry": "E″", "relative_intensity": null, "raman_active": true, "kinetic_energy": "Ca 66%, P 33%"}, {"frequency_cm-1": 158, "symmetry": "A1″", "relative_intensity": null, "raman_active": false, "kinetic_energy": "P 100%", "motion": "shifts P₂ groups"}, {"frequency_cm-1": 167, "symmetry": "E′ (⊥ c)", "relative_intensity": 2, "raman_active": true, "kinetic_energy": "Ca 67%, P 30%"}, {"frequency_cm-1": 180, "symmetry": "E″", "relative_intensity": null, "raman_active": true, "kinetic_energy": "P 83%, Ca 17%", "motion": "turns P₂ groups"}, {"frequency_cm-1": 182, "symmetry": "A2″ (∥ c)", "relative_intensity": 64, "raman_active": false, "kinetic_energy": "P 54%, Sr 44%"}, {"frequency_cm-1": 207, "symmetry": "E″", "relative_intensity": null, "raman_active": true, "kinetic_energy": "P 90%", "motion": "turns P₂ groups"}, {"frequency_cm-1": 212, "symmetry": "A2′", "relative_intensity": null, "raman_active": false, "kinetic_energy": "Ca 87%"}, {"frequency_cm-1": 212, "symmetry": "E″", "relative_intensity": null, "raman_active": true, "kinetic_energy": "P 89%", "motion": "turns P₂ groups"}, {"frequency_cm-1": 213, "symmetry": "A1′", "relative_intensity": null, "raman_active": true, "kinetic_energy": "Ca 86%"}, {"frequency_cm-1": 216, "symmetry": "A2″ (∥ c)", "relative_intensity": 45, "raman_active": false, "kinetic_energy": "Ca 75%, P 21%"}, {"frequency_cm-1": 231, "symmetry": "E′ (⊥ c)", "relative_intensity": 27, "raman_active": true, "kinetic_energy": "P 87%", "motion": "shifts P₂ groups"}, {"frequency_cm-1": 240, "symmetry": "E′ (⊥ c)", "relative_intensity": 100, "raman_active": true, "kinetic_energy": "P 70%, Ca 28%", "motion": "shifts P₂ groups"}, {"frequency_cm-1": 250, "symmetry": "E′ (⊥ c)", "relative_intensity": 91, "raman_active": true, "kinetic_energy": "P 60%, Ca 39%", "motion": "shifts P₂ groups"}, {"frequency_cm-1": 385, "symmetry": "A1′", "relative_intensity": null, "raman_active": true, "kinetic_energy": "P 98%", "motion": "stretches P–P"}, {"frequency_cm-1": 419, "symmetry": "A2′", "relative_intensity": null, "raman_active": false, "kinetic_energy": "P 99%", "motion": "stretches P–P"}, {"frequency_cm-1": 424, "symmetry": "A1′", "relative_intensity": null, "raman_active": true, "kinetic_energy": "P 100%", "motion": "stretches P–P"}]}, "ground_state": {"method": "r²SCAN+rVV10", "program": "dft", "energy_above_hull_meV_per_atom": 0, "magnetic_order": "none"}, "notes_on_the_results": {"notes": ["The second strongest line, at 250 cm⁻¹, is 91% as strong as the strongest, so a small error could make them change places.", "The Born charges, as means over directions and each element's atoms, are 2.22 for Sr, 1.98 for Ca and −2.10 for P.", "The remaining notes are on the crystal's structure and ground state.", "At its size, the gap in r²SCAN+rVV10 is typically 20 to 40% too narrow, by our tests, and can be under half the real one."]}, "run_times": {"this_property": ["r²SCAN+rVV10 finite-difference Γ-point phonons with their ground state (12 atoms, 96 k-points): 50 s on 16 vCPUs (AMD EPYC).", "r²SCAN DFPT permittivity and Born charges with their ground state (12 atoms, 96 k-points, further k-points of its own for the field's response): 45 s on 16 vCPUs (AMD EPYC).", "Together these used 25 vCPU-minutes."]}}